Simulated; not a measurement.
{"formula": "Ca2Ni4GaP3", "space_group": "P-4m2", "property": "Bader charges", "method": {"name": "r²SCAN, with Bader's analysis of the density", "program": "our DFT code", "known_error": "In our tests on over 100 crystals, our DFT code's and VASP's mean charges of an element differed by 0.01 e in the median, and by about 0.3 e at most, in perchlorates, where our DFT code's match a calculation with all the electrons."}, "notes": ["Sites are numbered by element in the order of the structure's list, and are given only where an element's atoms differ by 0.05 e or more.", "A Bader charge is not an oxidation state: in a salt it's usually smaller, and in an alloy it also counts how the atoms share the space.", "Our own script averages the atoms' charges, and gives any maximum of the density on a bond between two like atoms of a non-metal or metalloid to those atoms.", "Electrons between the atoms, as in an electride, count as an atom's unless the density has a maximum there."], "values": {"mean_charges_e": {"Ca": 1.38, "Ni": -0.15, "Ga": 0.26, "P": -0.81}, "charges_of_unlike_sites_e": {"Ni1": 0.04, "Ni2": 0.04, "Ni3": -0.34, "P1": -0.75, "P2": -0.84}, "mean_basin_volumes_Å3": {"Ca": 12.1, "Ni": 13.1, "Ga": 14.2, "P": 18.3}}, "structure": {"cell": {"a": 3.912, "c": 9.51}, "sites": [["Ca", "2g", 0, 0.5, 0.2448], ["Ni", "1a", 0, 0, 0], ["Ni", "1b", 0.5, 0.5, 0], ["Ni", "2g", 0, 0.5, 0.6345], ["Ga", "1c", 0.5, 0.5, 0.5], ["P", "1d", 0, 0, 0.5], ["P", "2g", 0, 0.5, 0.8719]], "relaxed_in": "r²SCAN", "starting_structure": "a calculated one from the Alexandria database"}, "ground_state": {"method": "r²SCAN", "program": "our DFT code", "energy_above_hull_meV_per_atom": 42, "magnetic_order": "none"}, "run_times": {"this_property": ["Our DFT code, r²SCAN single point with Bader charges (10 atoms, 588 k-points): 53 s on 4 vCPUs (AMD EPYC)."]}}